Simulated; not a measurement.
{"fragment": "SiH3Cl", "formula": "SiH3Cl", "face": "CoSi₂(111)", "about": "Part of a network of reactions for the thermal atomic layer deposition of CoSi2 on itself. The slab was cut from the crystal at rev-vdW-DF2's lattice (a = 5.349 Å), and is 10.7 Å thick, with its lowest 50% of atoms held and Si outermost. In rev-vdW-DF2 it had the lowest surface energy of 18 endings of 9 low-index faces that aren't polar, each in its smallest cell, at chemical potentials midway between those of the film's equilibria with its two neighbouring solids. In rev-vdW-DF2's tests of this slab with Cl, CO and an adatom, a finer k-mesh than the energies' moved an energy of adsorption by up to 0.02 eV (1.6%), a wider cell (where the site was the same) by 0.01 eV (1.2%), and more held layers by 0.09 eV (7.5%), where the percentages are of those energies' mean size.", "method": "Plane-wave PAW DFT. rev-vdW-DF2 made the structures and vibrations, from starts that learned potentials proposed, and r²SCAN+rVV10, optB88-vdW and RPBE are single points on those structures. optB88-vdW is close kin to rev-vdW-DF2, so their agreement shows little, and RPBE has no dispersion, so it binds large fragments too weakly. A star marks what is adsorbed. Each fragment is alone in its cell on a clean face, where a film that grows is crowded and rough. Energies are electronic, with no zero-point energy unless they say so. The slab is Co36Si72, with its lowest 54 atoms held, in a cell of 1.12 nm² by 30 Å, with a dipole correction. Its k-mesh is 2×2 shifted for structures and 3×3 shifted for energies, which are extrapolated from a Gaussian smearing of 0.2 eV. Each energy had a search for lower electronic states. rev-vdW-DF2's also tested for a magnet, and the other methods have spin only where it found one. Free molecules and solids were relaxed in rev-vdW-DF2 too, in cells and meshes of their own, and each method has one cutoff for them and the slab. Atoms count as bonded within 1.22 times the sum of their covalent radii plus 0.1 Å, and hollows of different stacking aren't told apart. Wavenumbers are with the slab held still, so by the reduced mass the stretch of a bond to one of its atoms is too low, by up to about half where that atom is much the lighter.", "search": "The learned potential PET-MAD relaxed 40 starts, which were made by bringing the free molecule down onto the face, so a form that lies behind a barrier isn't among them. It then tried 16 changes to the lowest. Another learned potential relaxed 96 more starts. DFT relaxed 5 of the proposed structures.", "known_errors": ["Against 9 binding energies of H, O and small molecules on Ru, Rh and Ir, derived from measurements, the mean absolute error was 0.33 eV (29% of the mean size) in rev-vdW-DF2, 0.49 (43%) in r²SCAN+rVV10, 0.33 (29%) in optB88-vdW and 0.29 (25%) in RPBE. In rev-vdW-DF2, all of them were too strong. RPBE's error is mostly that of NH₃ and two alkanes, which it binds too weakly or not at all. In rev-vdW-DF2, 7 differences between them of over 0.2 eV (0.61 on average) were 25% off, and 100% had the right sign. So rev-vdW-DF2 missed our pass mark (0.2 eV and 25%, with differences under 50% off and 85% right in sign). Trends between faces are barely tested. No measured case had a halogen, a precursor or a large ligand, or was on Mo or a compound.", "A random 75 early fragments were searched again, about three times as hard and from another seed. In rev-vdW-DF2 that found a state over 0.1 eV lower (3% of a mean formation energy) in 6 of them, by at most 0.8 eV. The larger ones among them had had about 50 to 65 starts on PET-MAD, where later ones have 112."], "adsorption_energy_eV": {"reaction": "SiH3Cl(g) → SiH3Cl*", "rev-vdW-DF2": -0.29, "r²SCAN+rVV10": -0.29, "optB88-vdW": -0.36, "RPBE": 0.14, "range": "0.50 eV, 185% of their mean size (0.07 eV without RPBE)", "signs": "differ, but only by RPBE's"}, "formation_energy_eV": {"reaction": "SiH4(g) + HCl(g) → SiH3Cl* + H2(g)", "rev-vdW-DF2": -1.05, "r²SCAN+rVV10": -1.08, "optB88-vdW": -1.15, "RPBE": -0.54, "range": "0.61 eV, 64% of their mean size (0.10 eV without RPBE)", "signs": "agree"}, "desorption": {"about": "Whole, by detailed balance with an ideal gas, assuming that every collision sticks with no barrier, on 15 sites a nm². It may react sooner. The adsorbate's atoms vibrate harmonically on a rigid slab, with imaginary modes and those under 50 cm⁻¹ raised to that, which understates the entropy of what is loosely bound.", "°C": [200, 300, 400], "rev-vdW-DF2_zero_point_change_on_adsorbing_eV": 0.02, "free_energy_of_adsorption_at_10_Pa_eV": {"rev-vdW-DF2": [0.79, 1.0, 1.21], "r²SCAN+rVV10": [0.79, 1.0, 1.2], "optB88-vdW": [0.72, 0.93, 1.14]}, "log10_rate_constant_per_s": {"rev-vdW-DF2": [12.4, 12.7, 12.9], "r²SCAN+rVV10": [12.4, 12.7, 12.9], "optB88-vdW": [11.7, 12.1, 12.4], "range": [0.7, 0.6, 0.5]}, "unbound_at_this_structure_or_too_weakly_bound_for_a_rate_in": ["RPBE"]}, "in_rev-vdW-DF2": {"bonded": "no bond to the slab", "bonds_to_the_slab_Å": "none, and the nearest contact is 3.41 Å", "own_bonds_Å": {"Si1–H2": 1.49, "Si1–H3": 1.49, "Si1–H4": 1.49, "Si1–Cl5": 2.08}, "bader_charge_e": -0.03, "bader_charges_e": {"Si1": 2.68, "H2": -0.65, "H3": -0.65, "H4": -0.64, "Cl5": -0.77}, "work_function_eV": {"clean": 5.15, "with_it": 5.03}, "largest_move_of_a_slab_atom_Å": 0.02, "wavenumbers_cm-1": "12 25 31 47 71 160 511 630 633 903 908 922 2166 2181 2189", "structure_Å": "Si1 0.00 0.00 3.51; H2 1.11 0.78 2.90; H3 -0.12 -1.34 2.86; H4 0.19 -0.14 4.98; Cl5 -1.77 1.04 3.21"}, "run_times": ["a search for a fragment's poses with the learned potential PET-MAD (113 atoms): 279 s on 16 vCPUs (AMD EPYC).", "relaxations with a learned potential, and not DFT (113 atoms): 12 s on one shared H100.", "rev-vdW-DF2 relaxation of a slab, 6 runs (108 to 113 atoms): 32 to 293 s each on 16 vCPUs (AMD EPYC).", "rev-vdW-DF2 single point on a slab, with a search for lower electronic states, 3 runs (108 to 113 atoms): 27 to 424 s each on 16 vCPUs (AMD EPYC).", "r²SCAN+rVV10 single point on a slab, with a search for lower electronic states, 2 runs (108 to 113 atoms): 159 to 275 s each on 16 vCPUs (AMD EPYC).", "optB88-vdW single point on a slab, with a search for lower electronic states, 2 runs (108 to 113 atoms): 43 to 108 s each on 16 vCPUs (AMD EPYC).", "RPBE single point on a slab, with a search for lower electronic states, 2 runs (108 to 113 atoms): 38 to 63 s each on 16 vCPUs (AMD EPYC).", "rev-vdW-DF2 force constants of an adsorbate by finite differences in the DFT code (113 atoms): 750 s on 16 vCPUs (AMD EPYC)."]}